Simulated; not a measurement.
{"formula": "Ba2TeCl2", "space_group": "P-3m1", "property": "orbital make-up of the electronic states", "method": {"name": "r²SCAN+rVV10, with Löwdin's projections of the states", "program": "our DFT code", "known_error": "In our tests on 61 crystals, our DFT code and VASP agreed within 0.05 eV on a centre and 1 point on a share nine times in ten, but another choice of orbitals often changes a share by 10 to 60% of itself, and typically moves a centre by 0.1 eV, or by 0.3 for an early metal's d and 0.7 for a metal's p."}, "notes": ["Our DFT code projects the states on free atoms' orbitals, made orthogonal by Löwdin's method, and our own script averages over energy, so counts and shares are approximate.", "A shell's centre is the mean energy of the middle 80% of its filled states, over all its element's atoms, and its marks are the means around their 10% and 90% points. Its count includes its share of the bonds, so a formally empty shell has one too.", "Energies are from the valence-band top, and states are counted down to −17 eV. A shell may have gaps between its marks, so its centre is a mean and needn't be a level. Weight in a distant band can pull a mark far out, and the centre too.", "The shares of the highest filled and the lowest empty state are means over any states that are degenerate with them. Those within 0.3 eV can differ, since a flatter band nearby can outweigh that state.", "The rest of the states lies in shells that aren't named, such as most elements' outer s, or in no orbital, as between the atoms. Most metals' empty p shells aren't projected on, so their neighbours' counts and shares take in part of that weight.", "The empty d shell of Ba is projected on for the shares, and not for the counts.", "The d shell of Ba is wide enough to take in part of the neighbours' states, so its weight in the filled states can be too high.", "These states are calculated without spin–orbit coupling, which would split Ba 5p and Te 5p.", "The remaining notes are on the crystal's structure and ground state.", "The gap in r²SCAN+rVV10 is typically 20 to 30% too narrow, by our tests.", "With spin–orbit coupling a gap in r²SCAN+rVV10 is usually too narrow, so it needn't be nearer the real one than the gap without."], "values": {"filled_shells": {"Ba 5p": {"electrons_per_atom": 6.0, "centre_eV": -12.2, "lower_mark_eV": -12.4, "upper_mark_eV": -11.9}, "Te 5s": {"electrons_per_atom": 1.9, "centre_eV": -8.81, "lower_mark_eV": -9.4, "upper_mark_eV": -8.8}, "Te 5p": {"electrons_per_atom": 5.4, "centre_eV": -0.42, "lower_mark_eV": -0.9, "upper_mark_eV": -0.2}, "Cl 3p": {"electrons_per_atom": 5.8, "centre_eV": -3.08, "lower_mark_eV": -3.6, "upper_mark_eV": -2.6}}, "shares_within_0.3_eV_of_the_valence_band_top_percent": {"Te 5p": 79, "Ba 5d": 15, "Cl 3p": 3, "the rest": 2}, "shares_within_0.3_eV_of_the_conduction_band_bottom_percent": {"Ba 5d": 86, "Cl 3p": 5, "Te 5p": 1, "the rest": 8}, "shares_of_the_highest_filled_state_percent": {"Te 5p": 82, "Ba 5d": 11, "Cl 3p": 5, "the rest": 2}, "shares_of_the_lowest_empty_state_percent": {"Ba 5d": 86, "Cl 3p": 5, "the rest": 9}}, "structure": {"cell": {"a": 5.047, "c": 8.3}, "sites": [["Ba", "2d", "1/3", "2/3", 0.2409], ["Te", "1a", 0, 0, 0], ["Cl", "2d", "1/3", "2/3", 0.6252]], "relaxed_in": "r²SCAN+rVV10", "starting_structure": "a calculated one, made by putting other elements into a structure from the Materials Project or the Crystallography Open Database and relaxing it with the learned potential PET-OMat"}, "ground_state": {"method": "r²SCAN+rVV10", "program": "our DFT code", "energy_above_hull_meV_per_atom": 18, "magnetic_order": "none"}, "notes_on_the_results": {"notes": ["The highest energy at which Ba 5p holds most of the states is −11.86 eV, and the next band begins 2.95 eV above that."]}, "run_times": {"this_property": ["Our DFT code, r²SCAN+rVV10 single point with density of states, 2 runs (5 atoms, 108 k-points, 1,183-point k-mesh for the density of states): 7 to 9 s each on 16 vCPUs (Intel Xeon).", "Of these, the runs added for the analysis of the shells (methods run: r²SCAN+rVV10) used 2.4 vCPU-minutes.", "Of these, the runs added for the analysis of the band edges (methods run: r²SCAN+rVV10) used 1.9 vCPU-minutes.", "A calculation may also rest on runs that weren't added for it."]}}